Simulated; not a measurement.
{"formula": "ZrFeSi", "space_group": "Pnma", "property": "electric field gradients and quadrupole couplings", "method": {"name": "r²SCAN", "program": "dft", "known_error": "In our tests on 74 crystals, none a known magnet or with a U, 83 quadrupole couplings lay typically 10% from the measured ones, but small ones can be far off, and in four salts with nearly degenerate d orbitals Fe's Mössbauer splittings were mostly 1.6 to 3 times too large."}, "notes": ["The gradients are for atoms at rest. Vzz is the tensor's principal value of largest size. A coupling is the size of eQVzz/h, for the isotope's tabulated quadrupole moment Q (Stone, IAEA, INDC(NDS)-0833, 2021).", "The gradients are those of the magnetic state, whose order, uneven filling of the orbitals or slight distortion can give a site a gradient or an asymmetry that the structure's symmetry forbids. Where it makes a site's atoms differ, the largest is given. An NQR line leaves out the hyperfine field of that order, which would split it.", "The remaining notes are on the crystal's structure and ground state.", "r²SCAN can give a metal moments that are too large, or that the real one lacks, and can choose the wrong order."], "caution": "Some of these results are doubtful; see the notes after them.", "values": {"sites": {"Zr": {"Vzz_1e21_V_per_m2": -2.26, "asymmetry": 0.37, "Vzz_axis": "along c (towards a neighbouring Fe)", "isotope": "91Zr", "quadrupole_coupling_size_MHz": 9.63, "highest_NQR_line_MHz": 2.81}, "Fe": {"Vzz_1e21_V_per_m2": 2.16, "asymmetry": 0.4}, "Si": {"Vzz_1e21_V_per_m2": 1.25, "asymmetry": 0.26}}}, "structure": {"cell": {"a": 6.601, "b": 3.657, "c": 7.658}, "sites": [["Zr", "4c", -0.0326, 0.25, 0.1772], ["Fe", "4c", 0.3699, 0.25, 0.9405], ["Si", "4c", 0.2348, 0.25, 0.6248]], "relaxed_in": "r²SCAN", "starting_structure": "a calculated one from the Materials Project"}, "ground_state": {"method": "r²SCAN", "program": "dft", "energy_above_hull_meV_per_atom": 0, "magnetic_order": "ferromagnetic"}, "notes_on_the_results": {"notes": ["At Fe and Si, a coarser mesh of k-points may change the gradient by up to a quarter, or by 0.04 × 10²¹ V/m² where it is small."]}, "run_times": {"this_property": ["r²SCAN single point with electric field gradients, 2 runs (12 atoms, spin-polarised): 14 s (480 k-points) and 67 s (1,008 k-points) on 16 vCPUs."]}}